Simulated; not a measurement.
{"property": "XPS core-level shifts at a defect", "host": "monoclinic HfO₂", "formula": "HfO2", "space_group": "P2_1/c", "defect": "Sn on a site of Hf next to an interstitial O", "symbol": "Sn_Hf–O_i(+2)", "charge": 2, "series": ["Core-level shifts of Sn in monoclinic HfO₂", "Core-level shifts of the host's atoms around a guest on a site of Hf next to an interstitial O in monoclinic HfO₂"], "method": "Every value is calculated by DFT, and not measured, in the plane-wave PAW program VASP 6.6.1. The cell has 144 sites, on a lattice from r²SCAN in our DFT code, with one mean-value k-point, a cutoff of 410 eV and the PAW files Hf_sv_GW, O and Sn_d. The start is the lowest state of this charge in an earlier search of many sites, shapes and spins, in r²SCAN and HSE06. Its relaxation is in the meta-GGA r²SCAN, as a closed shell. That state's bonds, charges and core levels are used to choose at most three atoms, within 5.5 Å of the defect. On that structure, r²SCAN, the screened hybrid HSE06 and the GGA PBEsol give each one's binding energy as the difference of two total energies (ΔSCF), without and with a whole core hole. Its electron leaves the cell, the valence electrons relax, and the atoms and the other core electrons are held. The hole has no spin, and there is no spin–orbit coupling. Such an energy holds a constant of the PAW file, so only its shift is given, from a reference in the same supercell. Our own code aligns each cell with the perfect one by its far atoms' core levels, and takes out the potential of a charged defect's images, as Kumagai and Oba's point charges (Phys. Rev. B 89, 195205) in the crystal's calculated static permittivity. Bader charges are from critic2, with the smooth valence density summed in the whole density's basins, so they can differ from all-electron ones. The warm-ups start from neutral atoms' density, which in a charged cell draws a harmless warning from VASP's mixer (BRMIX).", "definitions": "A positive shift is to a higher binding energy. It's that between two peaks of one sample, with one Fermi level, in the limit of few defects. A defect that moves the Fermi level also moves all the peaks together, which isn't counted. A charged defect's own potential is counted, with no screening by free carriers or by a nearby defect of the other sign. The initial-state part is from the Kohn–Sham core level in the ground state, and the screening part is the rest, which is negative where the electrons screen the hole better than at the reference. The final state is the one that an SCF with a closed shell reached, and there are no satellites, widths or intensities. Few atoms lie beside a dilute defect, so a shift doesn't show that its peak could be seen. A small v is a vacancy.", "lab_check": "This method missed its lab check, whose mark was a mean miss of 25%. On 36 shifts of a host's atom with one or two known bonds changed, r²SCAN's mean miss was 0.63 eV, or 56% of the measured shifts' mean size (59% in HSE06 and 52% in PBEsol). Of the 34 that were measured at 0.3 eV or more, it gave 33 the right sign and 1 almost no shift, but it gave the smaller shift of Si–H in silicon the wrong sign. All are lines of O, C, Si, Ge or As, so no metal's line was checked, and none was measured at a lone defect in a bulk crystal. They are of the same bond at a surface, at an interface or in a film, where its strain, screening and charge differ. Our shift was too large in 13 of the 14 where our defect was charged (mostly O–H), and too small in 15 of the 22 where it was neutral. On 6 shifts between two forms of a guest, mostly in heavily doped or implanted samples, r²SCAN's mean miss was 2.55 eV (89%), with every sign right. Most of that miss is from two shifts in SiO₂ between forms of opposite charge, which it made about 2.5 times too large.", "known_error": "In our tests in r²SCAN, a cell about twice as large moved 35 shifts at 16 charged defects by a mean 0.02 eV (1.5% of their mean size) and at most 0.08, and 12 shifts at 6 neutral ones by a mean 0.04 eV (6%) and at most 0.15, at a deep defect in silicon. A cutoff of 600 eV with harder PAW files for the light elements moved 20 shifts by a mean 0.01 eV (0.7%). Like atoms' core levels in the perfect cells differ by up to 0.04 eV, and mostly by under 0.01, so a shift of under 0.1 eV means little. Searching 61 defects again, with three times the random moves, found a lower state at 7 of their 183 stable charges (4%).", "notes": ["In our tests on a few gas molecules, this PAW file for Hf, with its frozen core, made Hf 4f shifts from the HfO₂ molecule's line about 0.3 eV (19%) larger than all-electron ΔSCF's in PySCF."], "lines": [{"line": "Sn 3d", "atom": "Sn2", "which": "the defect's own Sn", "neighbours_in_r²SCAN": "7 O at 2.04 to 2.44 Å", "Bader_charge_in_r²SCAN_e": 2.55, "against": "the line of Sn_Hf(0) in the same crystal", "shift_eV": {"r²SCAN": 0.68, "HSE06": 0.7, "PBEsol": 0.65}, "agreement_between_methods": "The three methods agree on the sign. They span 0.05 eV, or 7% of their mean size.", "parts_in_r²SCAN_eV": {"initial_state": 0.7, "screening": -0.02}, "alignment_and_images_included_in_r²SCAN_eV": 0.41, "reference_sites_in_r²SCAN": [{"neighbours": "7 O at 2.04 to 2.39 Å", "Bader_charge_e": 2.56}]}, {"line": "O 1s", "atom": "O1", "which": "part of the defect itself, on no site of O's own or sharing one", "neighbours_in_r²SCAN": "2 O at 1.46 to 1.51 Å and 2 Hf at 2.26 to 2.60 Å", "Bader_charge_in_r²SCAN_e": -0.15, "against": "the mean line of O's sites in the perfect crystal", "note": "With the hole the lowest empty level lies only 0.04 eV in r²SCAN and 0.06 eV in PBEsol above the highest filled one, at this k-point, and the far atoms feel only part of the charge that they do of a hole in the perfect crystal (63% in r²SCAN and 51% in PBEsol). So some charge may have fallen towards that hole, or another final state may lie close by, and this shift is less sure.", "shift_eV": {"r²SCAN": 5.47, "HSE06": 6.01, "PBEsol": 5.17}, "agreement_between_methods": "The three methods agree on the sign. They span 0.84 eV, or 15% of their mean size.", "parts_in_r²SCAN_eV": {"initial_state": 6.12, "screening": -0.65}, "alignment_and_images_included_in_r²SCAN_eV": 0.43, "reference_sites_in_r²SCAN": [{"share": 0.5, "neighbours": "4 Hf at 2.14 to 2.25 Å", "Bader_charge_e": -1.35, "shift_from_the_mean_eV": 0.24}, {"share": 0.5, "neighbours": "3 Hf at 2.04 to 2.14 Å", "Bader_charge_e": -1.29, "shift_from_the_mean_eV": -0.24}]}, {"line": "Hf 4f", "atom": "Hf10", "which": "the Hf whose bonds the defect changes most, or one of several such, which is on or near a site of its own, 2.3 Å from the nearest part of the defect", "neighbours_in_r²SCAN": "8 O at 2.04 to 2.26 Å", "Bader_charge_in_r²SCAN_e": 2.62, "against": "the line of Hf in the perfect crystal", "shift_eV": {"r²SCAN": 0.72, "HSE06": 0.79, "PBEsol": 0.64}, "agreement_between_methods": "The three methods agree on the sign. They span 0.15 eV, or 21% of their mean size.", "parts_in_r²SCAN_eV": {"initial_state": 0.74, "screening": -0.02}, "alignment_and_images_included_in_r²SCAN_eV": 0.43, "reference_sites_in_r²SCAN": [{"neighbours": "7 O at 2.04 to 2.25 Å", "Bader_charge_e": 2.65}]}], "structure_in_r²SCAN": {"shape": "One O lies between the sites, with 2 O at 1.46 to 1.51 Å and 2 Hf at 2.26 to 2.60 Å. One Sn lies on a 7-fold site of Hf, with 7 O at 2.04 to 2.44 Å. Those two atoms are 3.04 Å apart.", "largest_force_eV_per_Å": 0.02, "triplet_above_the_closed_shell_at_this_structure_and_k_point_eV": 2.89, "nearest_and_most_shifted_atoms": {"columns": "atom, x, y and z (Å from the defect's middle), Bader charge (e), and initial-state shift (eV; Hf 4f, O 1s and Sn 3d) from its own site in the perfect crystal, or for one of the defect's own atoms from its reference", "rows": ["O1 -0.628 -1.127 -0.805 -0.15 +6.12", "Sn2 0.628 1.128 0.805 +2.55 +0.70", "O3 -0.302 0.219 -1.265 -0.67 +3.80", "O4 -0.664 -2.051 -2.001 -0.72 +3.69", "O5 -0.548 -0.391 1.480 -1.26 +0.62", "O6 -1.102 2.126 0.376 -1.28 +0.66", "O7 1.274 2.504 2.179 -1.33 +0.63", "O8 2.092 -0.043 -0.261 -1.33 +0.79", "O9 1.663 2.570 -0.438 -1.34 +0.57", "Hf10 1.327 -1.159 -1.944 +2.62 +0.74", "O11 1.789 0.000 2.389 -1.34 +0.29", "O12 -1.129 -3.111 0.492 -1.27 +0.36", "Hf13 -2.263 -1.525 1.174 +2.67 +0.47", "O14 -2.949 -0.034 -0.233 -1.34 +0.33", "O15 1.765 -2.599 -0.481 -1.34 +0.45", "O16 -2.493 0.015 -2.861 -1.35 +0.50", "O17 2.167 -2.655 -3.086 -1.33 +0.63"]}, "references": {"Sn_Hf(0)": "One Sn lies on a 7-fold site of Hf, with 7 O at 2.04 to 2.39 Å."}, "primitive_cell_Å": ["5.1136 0.0000 -0.0068", "0.0000 5.1816 0.0000", "-0.8647 0.0000 5.2237"], "supercell_matrix": [[-1, 2, -1], [1, 2, 1], [2, -1, -1]], "nearest_image_Å": 12.4}, "run_times": ["r²SCAN relaxation in VASP, with core levels and a triplet's single point, 2 runs (144 to 145 atoms): 1,017 to 1,025 s each on 16 vCPUs (AMD EPYC).", "r²SCAN relaxation of the perfect cell in VASP, with core levels and Bader charges (144 atoms): 341 s on 16 vCPUs (AMD EPYC).", "r²SCAN single point in VASP, and its Bader charges in critic2, 3 runs (144 to 145 atoms): 270 to 349 s each on 16 vCPUs (AMD EPYC).", "r²SCAN single points without a core hole and with each, in VASP, from a semilocal warm-up, 4 runs (144 to 145 atoms): 508 to 1,472 s each on 16 vCPUs (AMD EPYC).", "HSE06 single point without a core hole, in VASP, from a semilocal warm-up, 3 runs (144 to 145 atoms): 1,096 to 1,899 s each on 16 vCPUs (AMD EPYC, Intel Xeon).", "HSE06 single point with a core hole, in VASP, from a semilocal warm-up, 7 runs (144 to 145 atoms): 1,232 to 1,869 s each on 16 vCPUs (AMD EPYC, Intel Xeon).", "PBEsol single points without a core hole and with each, in VASP, from a semilocal warm-up, 4 runs (144 to 145 atoms): 199 to 585 s each on 16 vCPUs (AMD EPYC, Intel Xeon).", "PBEsol single point without a core hole, in VASP, from a semilocal warm-up (144 atoms): 222 s on 16 vCPUs (AMD EPYC)."]}